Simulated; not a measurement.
{"step": "Cu(C2H4)* → Cu* + C2H4*", "face": "Cu(111)", "about": "Part of a network of reactions for the thermal atomic layer deposition of Cu on itself. The slab was cut from the crystal at rev-vdW-DF2's lattice (a = 3.608 Å), and is 6.2 Å thick, with its lowest 50% of atoms held. In rev-vdW-DF2's tests of this slab with Cl, CO and an adatom, a finer k-mesh than the energies' moved an energy of adsorption by up to 0.02 eV (1.4%), a wider cell (where the site was the same) by 0.03 eV (2.2%), and more held layers by 0.04 eV (3.0%), where the percentages are of those energies' mean size.", "method": "Plane-wave PAW DFT in our DFT code. rev-vdW-DF2 made the structures and vibrations, from starts that learned potentials proposed, and r²SCAN+rVV10, optB88-vdW and RPBE are single points on those structures. optB88-vdW is close kin to rev-vdW-DF2, so their agreement shows little, and RPBE has no dispersion, so it binds large fragments too weakly. A star marks what is adsorbed. Each fragment is alone in its cell on a clean face, where a film that grows is crowded and rough. Energies are electronic, with no zero-point energy unless they say so. The slab is Cu64, with its lowest 32 atoms held, in a cell of 0.90 nm² by 22.5 Å, with a dipole correction. Its k-mesh is 2×2 shifted for structures and 4×4 shifted for energies, which are extrapolated from a Gaussian smearing of 0.2 eV. Each energy had a search for lower electronic states. rev-vdW-DF2's also tested for a magnet, and the other methods have spin only where it found one. Wavenumbers are with the slab held still, so by the reduced mass the stretch of a bond to one of its atoms is too low, by up to about half where that atom is much the lighter. Reactants and products are each at their lowest found, and apart, from runs that aren't among those timed here. Atoms count as bonded within 1.22 times the sum of their covalent radii plus 0.1 Å, and hollows of different stacking aren't told apart.", "search": "The learned potential PET-MAD began 32 scans, and refined the lowest, which it also tried at 24 other places. Another learned potential climbed from 32 copies of the lowest tops. DFT tried 3 of the lowest paths, and a lower one may exist. Moves between sites and conformers are taken to be faster than the step. One calculator jumped between all these structures, which is the likely cause of any warning on its trajectory's energy.", "known_errors": ["Against 15 barriers of small molecules on Ru, Rh, Ir and NiAl, derived from measurements (three are those of functionals that match molecular beams, one of them RPBE), the mean absolute error was 0.41 eV (46% of the mean size) in rev-vdW-DF2, 0.50 (55%) in r²SCAN+rVV10, 0.35 (39%) in optB88-vdW and 0.16 (18%) in RPBE. On average rev-vdW-DF2 put the 7 from the gas 0.56 eV (77%) too low, the 5 splittings on the surface 0.29 eV (31%) too low and the 3 recombinations 0.28 eV (22%) too high. In rev-vdW-DF2, 29 differences between them of over 0.2 eV (0.87 on average) were 58% off, and 86% had the right sign. So rev-vdW-DF2 missed our pass mark (0.2 eV and 25%, with differences under 50% off and 85% right in sign). RPBE met it. Trends between faces are barely tested. No measured case had a halogen, a precursor or a large ligand, or was on Mo or a silicide.", "In all 26 whole reactions that were checked against tabulated enthalpies (of metal halides, carbonyls and RuO₄), all four methods put the way from the gaseous precursor to the film too far uphill, by a mean 1.6 to 1.9 eV a molecule (47% to 57% of the mean size). Their spread doesn't show this error, and how it's shared among the steps is unknown.", "A random 162 steps were searched again on PET-MAD alone, about three times as hard and from another seed. In rev-vdW-DF2 its top was over 0.1 eV lower (about 14% of a typical barrier) in 24, and that much higher in 11. Only 10 of the lower ones were converged saddles that lead to the products, and those were at most 0.5 eV lower.", "As a test of the program alone, VASP made r²SCAN+rVV10 single points on the same structures for 1099 steps of smaller fragments without spin. Its barriers differed from our DFT code's by a mean 0.004 eV (0.6% of their mean size), and by at most 0.03."], "outcome": "The top is a saddle that was converged on DFT's forces, with a negative curvature along its mode. DFT relaxations from its two sides gave the structures before and after it. Those could stop at 0.05 eV/Å, so either may be a shelf and no true minimum.", "top_above_the_reactants_eV": {"rev-vdW-DF2": 0.79, "r²SCAN+rVV10": 0.92, "optB88-vdW": 0.73, "RPBE": 0.84, "range": "0.19 eV, 23% of their mean size (0.19 eV without RPBE)"}, "reaction_energy_eV": {"rev-vdW-DF2": 0.57, "r²SCAN+rVV10": 0.59, "optB88-vdW": 0.57, "RPBE": 0.86, "range": "0.29 eV, 45% of their mean size (0.02 eV without RPBE)", "signs": "agree"}, "rates": {"about": "By transition-state theory, at kT/h over the highest in free energy of the top and the two sides, with no tunnelling, diffusion or count of equivalent paths. Where two fragments meet, a constant is per site, and is to be multiplied by both coverages. The adsorbate's atoms vibrate harmonically on a rigid slab, with imaginary modes and those under 50 cm⁻¹ raised to that, which understates the entropy of what is loosely bound.", "°C": [200, 300, 400], "forward": {"rev-vdW-DF2_zero_point_change_to_the_top_eV": -0.04, "rev-vdW-DF2_prefactor_over_the_top_at_300_°C_per_s": "1.5e+13", "log10_rate_constant_per_s": {"rev-vdW-DF2": [5.1, 6.5, 7.6], "r²SCAN+rVV10": [3.7, 5.4, 6.6], "optB88-vdW": [5.8, 7.1, 8.1], "RPBE": [3.5, 5.2, 6.3], "range": [2.3, 1.9, 1.8], "range_without_RPBE": [2.1, 1.7, 1.5]}}, "backward": {"rev-vdW-DF2_zero_point_change_to_the_top_eV": -0.03, "rev-vdW-DF2_prefactor_over_the_top_at_300_°C_per_s": "3.9e+13", "log10_rate_constant_per_s": {"rev-vdW-DF2": [11.5, 11.9, 12.2], "r²SCAN+rVV10": [10.3, 10.9, 11.3], "optB88-vdW": [12.1, 12.4, 12.6], "RPBE": [13.0, 13.1, 13.1], "range": [2.7, 2.2, 1.8], "range_without_RPBE": [1.8, 1.5, 1.3]}}}, "in_rev-vdW-DF2": {"apart": {"Cu(C2H4)*": "Cu to 3 Cu", "Cu*": "Cu to 3 Cu", "C2H4*": "C to 1 Cu (×2)"}, "along_the_path": {"before": {"eV_against_the_top_on_the_structures_mesh": -0.78, "parting_Cu1–C2_Å": 2.09, "bonded": "Cu to 3 Cu"}, "top": {"eV_against_the_top_on_the_structures_mesh": 0.0, "parting_Cu1–C2_Å": 3.11, "bonded": "Cu to 3 Cu"}, "after": {"eV_against_the_top_on_the_structures_mesh": -0.22, "parting_Cu1–C2_Å": 3.88, "bonded": "Cu to 3 Cu; C to 1 Cu (×2)"}}, "at_the_top": {"bonds_to_the_slab_Å": {"Cu1–Cu(s)": [2.37, 2.39, 2.39]}, "own_bonds_Å": {"C2–H3": 1.09, "C2–H4": 1.1, "C2–C5": 1.34, "C5–H6": 1.09, "C5–H7": 1.09}, "bader_charge_e": 0.03, "bader_charges_e": {"Cu1": 0.04, "C2": -0.06, "H3": 0.03, "H4": 0.01, "C5": -0.05, "H6": 0.03, "H7": 0.03}, "work_function_eV": {"clean": 5.02, "with_it": 4.48}, "d_band_centre_of_the_bonded_atoms_when_clean_eV": -2.44, "largest_move_of_a_slab_atom_Å": 0.04, "wavenumbers_cm-1": "50i 32 48 64 82 85 118 165 179 806 907 927 1009 1198 1322 1415 1604 3008 3031 3098 3124", "structure_Å": "Cu1 0.00 0.00 1.84; C2 -1.96 1.79 3.46; H3 -2.72 1.01 3.43; H4 -0.97 1.50 3.82; C5 -2.22 3.06 3.12; H6 -3.22 3.37 2.81; H7 -1.46 3.84 3.16; Cu(s) 1.34 0.72 0.00; Cu(s) 0.03 -1.53 0.01; Cu(s) -1.27 0.72 -0.03"}}, "run_times": ["a search for a fragment's poses with the learned potential PET-MAD (71 atoms): 436 s on 16 vCPUs (AMD EPYC).", "a search for a step's saddles with the learned potential PET-MAD (71 atoms): 1,070 s on 16 vCPUs (Intel Xeon).", "rev-vdW-DF2 search for a saddle and its ends in our DFT code, with the learned potential PET-MAD choosing the steps, 2 runs (71 atoms): 1,120 to 3,031 s each on 16 vCPUs (Intel Xeon).", "rev-vdW-DF2 relaxation of a slab in our DFT code (64 atoms): 33 s on 16 vCPUs (AMD EPYC).", "rev-vdW-DF2 single point on a slab in our DFT code, with a search for lower electronic states, 3 runs (64 to 71 atoms): 61 to 512 s each on 16 vCPUs (AMD EPYC, Intel Xeon).", "r²SCAN+rVV10 single point on a slab in our DFT code, with a search for lower electronic states, 2 runs (64 to 71 atoms): 156 to 312 s each on 16 vCPUs (AMD EPYC, Intel Xeon).", "optB88-vdW single point on a slab in our DFT code, with a search for lower electronic states, 2 runs (64 to 71 atoms): 51 to 62 s each on 16 vCPUs (AMD EPYC).", "RPBE single point on a slab in our DFT code, with a search for lower electronic states, 2 runs (64 to 71 atoms): 42 to 84 s each on 16 vCPUs (AMD EPYC).", "searches for saddles and their ends with a learned potential, and not DFT (71 atoms): 20 s on one shared H100.", "rev-vdW-DF2 force constants of an adsorbate by finite differences in our DFT code, 2 runs (71 atoms): 318 to 581 s each on 16 vCPUs (AMD EPYC, Intel Xeon)."]}